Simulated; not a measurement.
{"formula": "Co2Si", "space_group": "Pnma", "property": "relaxed structure and ground state", "method": {"name": "AM05", "program": "VASP 6.6.1", "in_general": "The crystal is relaxed with density functional theory in VASP, a plane-wave PAW code, using AM05, a GGA functional, with spin. DFT starts from a learned potential's guess (PET-MAD or PET-OMat) where that lies near the starting structure, and from the starting structure too where the guess goes far. A few collinear magnetic orders are tried wherever a moment survives, and the relaxation keeps the starting symmetry unless such an order lowers it. All this is at 0 K, for perfectly ordered crystals, without zero-point energy, spin–orbit coupling, a Hubbard U or long-range dispersion forces. VASP gives the energies, forces and stresses, and our own optimiser moves the atoms and the cell, with the stress corrected for the finite cutoff."}, "values": {"volume_Å3_per_atom": 10.19, "density_g_per_cm3": 7.92, "formation_energy_eV_per_atom": -0.572, "band_gap_eV": 0.0, "magnetic_order": "ferromagnetic", "net_spin_moment_μB_per_formula_unit": 0.38, "largest_atomic_spin_moment_μB": 0.26}, "structure": {"cell": {"a": 4.79, "b": 3.666, "c": 6.965}, "sites": [["Co", "4c", 0.0391, 0.25, 0.2196], ["Co", "4c", 0.1732, 0.25, 0.5651], ["Si", "4c", 0.1978, 0.25, 0.8952]], "relaxed_in": "AM05", "starting_structure": "a measured one from the Crystallography Open Database", "before_relaxation": {"space_group": "Pnma", "cell": {"a": 4.918, "b": 3.738, "c": 7.109}, "sites": [["Co", "4c", 0.038, 0.25, 0.218], ["Co", "4c", 0.174, 0.25, 0.562], ["Si", "4c", 0.202, 0.25, 0.889]]}}, "measured": ["Measured at an unlisted temperature: a = 4.918 Å, b = 3.738 Å and c = 7.109 Å (Wyckoff, Crystal Structures, volume 1, 1963; COD 9009209). The relaxed volume is 6.4% smaller. In the measured cell, the relaxed fractional coordinates put every atom within 0.05 Å of its measured place."], "notes_on_the_results": {"notes": ["Relaxed Co₂Si: space group Pnma, 12 atoms in the primitive cell, 10.19 Å³ per atom, 7.92 g/cm³", "Neighbours: Co1 has 5 Si (2 at 2.30, 1 at 2.38 and 2 at 2.54 Å) and 8 Co at 2.43 to 2.65 Å. Co2 has 5 Si at 2.27 to 2.53 Å and 8 Co at 2.49 to 2.65 Å. Si has 10 Co at 2.27 to 2.54 Å. The shortest Si–Si distance is 3.01 Å.", "Formation energy: −0.572 eV per atom, from ferromagnetic hcp Co (space group P6_3/mmc) and Si (space group Fd-3m).", "Magnetism: undecided, since the lowest states are too close to rank with confidence. One has no moments, and the results here are for another, which is ferromagnetic, with a net moment of 0.38 μB per formula unit (μ₀M = 0.143 T). The moments within atomic spheres, whose radii are about 0.4 of each atom's shortest bond and so grow with it, are Co1 0.26, Co2 0.16 μB. DFT often gives a metal weak moments that the real one lacks, so these may not be real.", "This is the lowest state found from 53 collinear starts. On the structure relaxed from parallel spins, rougher runs with fewer k-points give the states these energies in meV per Co: parallel, 0; no moments, +2.7. With each relaxed and with the full k-points, the best other state lies 2.4 meV per Co higher.", "Band gap (AM05): none, so it is a metal. The density of states at the Fermi level, averaged over about 0.1 eV, is 0.87 per eV per atom. Its spin polarisation is 27%, in favour of the majority spin."]}, "run_times": {"this_calculation": ["VASP, AM05 single point, 50 runs (12 atoms): from 48 s (210 k-points, light settings) to 4.8 min (210 k-points, spin-polarised, light settings) on 16 vCPUs, summing to 2.7 h.", "VASP, AM05 single point, 8 runs (24 atoms, 120 k-points, spin-polarised, light settings): 6.0 to 9.1 min each on 32 vCPUs (AMD EPYC), summing to 59 min.", "The learned potential PET-OMat, finite-difference Hessian to precondition DFT's relaxation, 2 runs (12 atoms): 8 to 12 s each on 4 vCPUs (AMD EPYC).", "VASP, AM05 relaxation, 2 runs (12 atoms): 7.4 min (378 k-points, 3 steps) and 8.3 min (144 k-points, spin-polarised, 4 steps) on 16 vCPUs.", "VASP, AM05 single point with band energies (12 atoms, 378 k-points, bands at 192 k-points, spin-polarised): 12 min on 16 vCPUs (AMD EPYC).", "Together these used 81 vCPU-hours."]}}